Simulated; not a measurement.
{"material": "amorphous SiO₂/largely crystalline HfO₂ with an oxide layer of 50% C and 50% Dy", "family": "dipole layers between amorphous silica and largely crystalline hafnia", "design": {"dopant": "Dy", "codopant": "C", "share": 50}, "added_cations_1e14_per_cm2": {"C": 3.63, "Dy": 3.63}, "method": "Learned potentials made this structure. NEP89 quenched the two films, and PET-MAD relaxed them, and then, with every mass set to 25 u, melted the middle of the stack at 5000 K, held it at 3200 K for 4.5 ps, cooled it to 1400 K in 9 ps and then to 100 K, and relaxed it. r²SCAN in our DFT code at 500 eV (PAW, Γ point, dipole correction) then relaxed it for up to 12 steps, towards 0.12 eV/Å. Atoms tagged 0 stayed where the potentials put them, and those tagged 2 moved as one body. The undoped stacks' and crystalline oxides' values were calculated beforehand in our DFT code, with the same PAW files. A threshold shift is the vacuum step of a blank, which is the same stack with a layer of HfO₂, less this stack's. The learned potential is poor for open 4f shells, so it melted Y in place of Dy, and only the DFT relaxation tells the two apart. There Dy is trivalent, with its 4f electrons held in the core, so their levels are left out of the gap. In trials with C alone, no chain of bonds joined the silica to the hafnia in 12 of 16 cells. The shift of such a cell is that of two separate faces with the oxide between them, and not of a bonded gate stack. About half of the carbon was free CO₂.", "check_against_measurements": "This method missed its check: for six elements, differences between mean shifts were 0.32 V off, where 0.25 was allowed and predicting no change gives 0.44. That supports a large change's direction, and not its size. The other quantities are unchecked. No measured shift was compared for C. Measured with Dy alone, in other stacks: about −0.25 V from a 1 nm cap, of which an unknown share reached the interface (Van Elshocht et al., Journal of Vacuum Science and Technology B 27, 209, 2009).", "limits": "There is no silicon channel, gate metal or fixed charge, and the layer was put at the interface by hand. The potentials have no explicit long-range electrostatics. PET-MAD's energies favour large dipoles more than r²SCAN's do, so it probably exaggerates differences between layers. The slab's free faces can set its gap. The melt's height is fixed by an assumed volume for each oxide, which the added thickness mostly repeats.", "note": "This is one small glass. Its step scatters from glass to glass by 0.6 to 1.2 V, depending on the layer, so only the mean of many is a prediction. A state's shares are as our DFT code divides it among the atoms, and another division would give other shares.", "caution": "Some of these results are doubtful; see the notes after them.", "zero_of_the_shifts": "The blank only adds HfO₂ to HfO₂, which should shift nothing, yet its vacuum step lies 0.26 ± 0.05 V from that of the stack with no layer, for an unknown cause. So the zero of these shifts is unsure by about that much, and those from the blank were mostly more negative than the measured ones.", "threshold_shift_of_all_cells_V": {"mean": -0.302, "standard_error": 0.087, "cells": 124, "mean_from_the_stack_with_no_layer": -0.033}, "r2SCAN": {"vacuum_step_hafnia_less_silica_eV": -1.446, "slab_gap_eV": 4.413, "highest_filled_state_shares": {"O": 0.95, "Si": 0.01, "Hf": 0.01, "C": 0.0, "Dy": 0.03}, "lowest_empty_state_shares": {"O": 0.4, "Si": 0.0, "Hf": 0.6, "C": 0.0, "Dy": 0.0}, "threshold_shift_V": -0.383, "largest_force_left_eV_per_angstrom": 0.113, "dopants": {"C": {"effective_coordination_number": 2.34, "oxygen_bond_angstrom": 1.215, "share_of_its_oxygens_on_Si": 0.1, "share_of_its_oxygens_on_Hf": 0.3}, "Dy": {"effective_coordination_number": 5.06, "oxygen_bond_angstrom": 2.249, "share_of_its_oxygens_on_Si": 0.5, "share_of_its_oxygens_on_Hf": 0.33}}, "Si_O_Si_bridges": 43, "oxygens_on_one_Si": 10, "O_O_bonds": 0}, "structure_from_the_learned_potentials": {"cell_angstrom": [10.5, 10.5, 30.0], "elements": "O O Si O O Si O O O O Si Si O Si O O Si Si Si O Si O O O Si Si O O O O Si Si O O O O Si O O O O O Si O Si Si O Si O O O O Si O O O O O O O O Si O Si Si Si O O Si O O O O O Hf O O O O O O Hf Hf Hf Hf O Hf Hf O O O O O O O Hf O Hf O O O O O O Hf O Hf Hf O O Hf O Hf O O O O O Hf Hf Hf O O Hf O O O Hf O O O Hf Hf O O Hf O O O O Hf Hf O O O O O C Dy O Dy Dy O O O O O O C C O O C O O Dy", "tags": "1001110011011110011100101001010001101000000101000011000101100111111101012112212121111221111122222121122112221122212211111111222211122122121122221111111111111111111111", "positions_angstrom": [[0.585, 6.351, 12.145], [4.109, 6.675, 7.526], [1.584, 4.051, 8.05], [6.771, 9.996, 13.301], [0.836, 8.958, 13.156], [0.499, 4.809, 12.699], [2.352, 7.379, 5.773], [8.678, 5.124, 7.667], [2.992, 2.274, 10.277], [8.817, 3.43, 9.761], [1.629, 8.667, 6.494], [1.364, 7.799, 12.166], [0.63, 9.233, 17.047], [2.298, 8.791, 9.579], [5.25, 1.381, 12.449], [1.655, 8.47, 8.12], [7.398, 9.168, 8.583], [4.254, 7.731, 11.386], [6.047, 2.155, 11.236], [1.817, 3.958, 12.173], [3.836, 0.393, 6.351], [2.869, 3.189, 7.582], [0.43, 4.993, 14.305], [0.127, 3.354, 7.885], [1.11, 5.57, 15.684], [7.943, 5.652, 6.303], [7.91, 9.407, 5.483], [1.133, 8.416, 10.651], [6.96, 10.434, 7.662], [3.588, 7.844, 9.907], [5.672, 6.67, 7.946], [6.789, 10.482, 6.042], [5.194, 10.15, 5.801], [2.856, 10.283, 9.954], [4.934, 9.156, 11.804], [5.534, 3.272, 6.708], [1.829, 8.097, 16.966], [0.074, 8.82, 6.006], [6.182, 8.06, 8.642], [6.534, 6.389, 6.615], [7.602, 4.289, 5.43], [2.514, 9.981, 6.099], [3.943, 3.288, 6.352], [5.36, 1.388, 9.961], [9.007, 8.393, 6.208], [5.15, 10.308, 12.93], [3.984, 0.674, 7.957], [2.973, 6.073, 6.52], [8.116, 2.613, 7.333], [3.692, 1.853, 5.597], [9.662, 3.999, 12.167], [1.489, 4.316, 9.637], [9.042, 3.619, 8.181], [3.614, 4.779, 5.698], [7.008, 1.477, 5.397], [5.384, 6.534, 11.316], [8.846, 6.849, 5.656], [2.46, 4.733, 15.913], [5.988, 3.788, 11.104], [8.65, 8.45, 7.807], [5.913, 5.393, 8.914], [3.796, 1.053, 9.525], [7.662, 1.946, 11.55], [9.144, 2.764, 11.199], [2.529, 3.77, 10.722], [5.317, 5.126, 10.44], [2.981, 7.49, 12.391], [3.757, 4.788, 10.513], [7.038, 2.917, 6.167], [7.878, 9.615, 10.049], [1.665, 5.462, 7.271], [4.099, 10.185, 14.128], [0.494, 5.925, 24.596], [4.27, 7.652, 19.142], [2.627, 4.129, 20.471], [8.135, 7.666, 22.588], [5.414, 0.671, 22.783], [3.965, 4.222, 18.94], [8.179, 2.415, 24.542], [1.539, 9.299, 20.286], [0.489, 2.425, 24.602], [5.329, 9.446, 19.388], [2.693, 7.597, 20.395], [0.088, 5.81, 18.898], [5.296, 5.839, 19.279], [0.487, 9.428, 24.603], [6.887, 4.166, 24.169], [8.155, 7.671, 20.452], [9.326, 9.458, 20.868], [6.821, 9.331, 20.713], [5.831, 9.127, 17.304], [9.291, 5.93, 20.893], [8.135, 4.164, 22.584], [8.179, 9.412, 24.548], [5.414, 4.171, 22.779], [1.637, 7.676, 24.174], [0.164, 0.673, 22.786], [2.654, 0.649, 20.417], [2.884, 7.682, 22.587], [4.033, 2.373, 20.802], [9.264, 0.751, 18.945], [8.134, 0.663, 22.59], [5.414, 7.674, 22.781], [9.274, 2.393, 20.989], [5.383, 2.436, 19.159], [0.162, 7.676, 22.787], [4.299, 2.422, 23.069], [6.885, 7.667, 24.172], [5.126, 5.989, 16.957], [6.502, 4.188, 18.917], [1.635, 0.676, 24.177], [8.184, 5.91, 24.542], [9.55, 2.42, 23.071], [9.62, 7.68, 18.987], [5.738, 2.419, 24.596], [2.93, 9.427, 24.547], [6.774, 6.045, 20.618], [1.489, 2.413, 20.865], [7.898, 4.218, 20.465], [0.019, 9.628, 18.966], [0.043, 2.417, 19.434], [4.856, 2.351, 17.196], [3.984, 0.471, 18.888], [7.882, 0.68, 20.485], [2.885, 4.174, 22.583], [2.935, 5.926, 24.538], [2.932, 2.429, 24.545], [9.552, 5.92, 23.07], [2.586, 1.248, 15.855], [9.344, 4.122, 19.045], [4.035, 5.845, 20.927], [9.548, 9.423, 23.074], [6.884, 0.666, 24.174], [6.474, 0.677, 18.993], [5.741, 5.92, 24.593], [4.302, 5.923, 23.065], [1.506, 5.892, 20.457], [0.164, 4.171, 22.785], [1.378, 3.861, 18.759], [1.286, 0.886, 18.85], [1.64, 4.174, 24.172], [4.298, 9.423, 23.072], [5.737, 9.419, 24.6], [2.885, 0.68, 22.59], [3.097, 8.988, 16.484], [7.515, 7.874, 16.486], [0.078, 5.51, 16.934], [6.784, 8.22, 17.368], [2.782, 3.051, 17.066], [3.981, 9.445, 20.972], [4.628, 0.35, 16.317], [1.901, 9.98, 14.86], [8.613, 7.837, 12.178], [1.523, 7.18, 15.628], [6.728, 0.591, 15.27], [1.78, 7.272, 18.375], [5.487, 5.689, 14.693], [6.801, 7.677, 18.64], [5.309, 5.831, 15.815], [8.496, 7.094, 11.282], [6.82, 2.458, 20.714], [8.384, 6.353, 10.414], [7.413, 0.186, 14.316], [8.639, 0.318, 14.097], [10.09, 1.485, 11.304], [8.91, 10.273, 11.808]]}, "structure_after_r2SCAN": {"cell_angstrom": [10.5, 10.5, 30.0], "elements": "O O Si O O Si O O O O Si Si O Si O O Si Si Si O Si O O O Si Si O O O O Si Si O O O O Si O O O O O Si O Si Si O Si O O O O Si O O O O O O O O Si O Si Si Si O O Si O O O O O Hf O O O O O O Hf Hf Hf Hf O Hf Hf O O O O O O O Hf O Hf O O O O O O Hf O Hf Hf O O Hf O Hf O O O O O Hf Hf Hf O O Hf O O O Hf O O O Hf Hf O O Hf O O O O Hf Hf O O O O O C Dy O Dy Dy O O O O O O C C O O C O O Dy", "tags": "1001110011011110011100101001010001101000000101000011000101100111111101012112212121111221111122222121122112221122212211111111222211122122121122221111111111111111111111", "positions_angstrom": [[0.717, 6.12, 12.155], [4.109, 6.675, 7.526], [1.584, 4.051, 8.05], [7.045, 9.774, 13.079], [0.93, 8.684, 13.224], [0.614, 4.551, 12.631], [2.352, 7.379, 5.773], [8.678, 5.124, 7.667], [3.015, 2.14, 10.217], [8.791, 3.389, 9.741], [1.629, 8.667, 6.494], [1.444, 7.588, 12.173], [1.178, 8.391, 16.872], [2.331, 8.666, 9.587], [5.412, 1.172, 12.464], [1.655, 8.47, 8.12], [7.398, 9.168, 8.583], [4.324, 7.587, 11.349], [6.141, 2.005, 11.234], [1.932, 3.731, 12.113], [3.836, 0.393, 6.351], [2.869, 3.189, 7.582], [0.604, 4.521, 14.229], [0.127, 3.354, 7.885], [1.586, 4.787, 15.492], [7.943, 5.652, 6.303], [7.91, 9.407, 5.483], [1.171, 8.286, 10.684], [6.96, 10.434, 7.662], [3.587, 7.671, 9.898], [5.672, 6.67, 7.946], [6.789, 10.482, 6.042], [5.194, 10.15, 5.801], [2.938, 10.133, 9.968], [5.068, 9.001, 11.667], [5.534, 3.272, 6.708], [2.394, 7.27, 16.793], [0.074, 8.82, 6.006], [6.182, 8.06, 8.642], [6.534, 6.389, 6.615], [7.602, 4.289, 5.43], [2.514, 9.981, 6.099], [3.943, 3.288, 6.352], [5.404, 1.243, 9.983], [9.007, 8.393, 6.208], [5.398, 10.068, 12.841], [3.984, 0.674, 7.957], [2.973, 6.073, 6.52], [8.116, 2.613, 7.333], [3.692, 1.853, 5.597], [9.754, 3.816, 12.092], [1.526, 4.265, 9.642], [9.042, 3.619, 8.181], [3.614, 4.779, 5.698], [7.008, 1.477, 5.397], [5.422, 6.371, 11.337], [8.846, 6.849, 5.656], [2.896, 3.869, 15.456], [6.04, 3.641, 11.071], [8.65, 8.45, 7.807], [5.913, 5.393, 8.914], [3.847, 0.923, 9.537], [7.756, 1.825, 11.52], [9.198, 2.629, 11.105], [2.598, 3.634, 10.651], [5.377, 4.996, 10.422], [3.076, 7.374, 12.392], [3.823, 4.64, 10.433], [7.038, 2.917, 6.167], [7.909, 9.568, 10.042], [1.665, 5.462, 7.271], [4.468, 9.759, 14.098], [1.185, 4.922, 24.411], [4.908, 6.656, 18.925], [3.31, 3.151, 20.296], [8.825, 6.663, 22.402], [6.104, -0.332, 22.598], [4.626, 3.297, 18.761], [8.869, 1.411, 24.357], [2.205, 8.308, 20.233], [1.179, 1.422, 24.416], [6.003, 8.451, 19.178], [3.376, 6.632, 20.226], [0.722, 4.841, 18.788], [5.979, 4.875, 19.093], [1.178, 8.424, 24.418], [7.577, 3.162, 23.984], [8.796, 6.677, 20.278], [9.996, 8.462, 20.703], [7.498, 8.322, 20.496], [6.446, 8.158, 17.081], [9.975, 4.93, 20.71], [8.825, 3.16, 22.399], [8.869, 8.408, 24.363], [6.104, 3.167, 22.594], [2.327, 6.673, 23.988], [0.854, -0.33, 22.6], [3.336, -0.351, 20.25], [3.575, 6.679, 22.402], [4.712, 1.393, 20.604], [9.931, -0.259, 18.78], [8.825, -0.341, 22.404], [6.104, 6.671, 22.596], [9.963, 1.39, 20.798], [6.05, 1.471, 18.973], [0.852, 6.672, 22.602], [4.989, 1.418, 22.883], [7.575, 6.663, 23.987], [5.675, 4.861, 16.689], [7.172, 3.209, 18.747], [2.325, -0.328, 23.992], [8.874, 4.907, 24.357], [10.24, 1.417, 22.886], [10.226, 6.691, 18.822], [6.428, 1.416, 24.411], [3.62, 8.424, 24.362], [7.457, 5.062, 20.435], [2.171, 1.44, 20.682], [8.575, 3.217, 20.282], [0.692, 8.615, 18.875], [0.736, 1.412, 19.247], [5.46, 1.473, 17.047], [4.64, -0.543, 18.691], [8.553, -0.308, 20.294], [3.576, 3.17, 22.398], [3.625, 4.922, 24.352], [3.623, 1.426, 24.36], [10.242, 4.916, 22.885], [3.009, 0.511, 15.989], [10.02, 3.124, 18.876], [4.731, 4.867, 20.752], [10.238, 8.419, 22.889], [7.574, -0.338, 23.989], [7.124, -0.302, 18.813], [6.432, 4.916, 24.408], [4.992, 4.919, 22.88], [2.202, 4.921, 20.259], [0.854, 3.167, 22.6], [2.056, 2.89, 18.58], [1.936, -0.176, 18.772], [2.33, 3.17, 23.986], [4.988, 8.42, 22.887], [6.427, 8.416, 24.415], [3.575, -0.324, 22.405], [3.635, 8.186, 16.312], [7.885, 6.678, 16.172], [0.722, 4.618, 16.844], [7.297, 7.159, 17.101], [3.46, 2.407, 16.846], [4.684, 8.444, 20.779], [5.108, -0.525, 16.282], [2.3, 9.359, 14.888], [8.767, 7.666, 12.133], [2.076, 6.358, 15.486], [7.125, -0.1, 15.242], [2.357, 6.495, 18.233], [6.167, 4.74, 14.424], [7.402, 6.658, 18.398], [5.944, 4.814, 15.547], [8.526, 6.892, 11.289], [7.502, 1.468, 20.529], [8.301, 6.121, 10.467], [7.738, -0.249, 14.179], [8.944, -0.024, 13.921], [10.169, 1.366, 11.069], [9.168, 10.091, 11.668]]}, "notes_on_the_results": {"known_limit": "Where our DFT code holds a lanthanide's 4f shell in the core, it uses pslibrary's PAW files with an added f projector. That projector was set by agreement with VASP, so a repeat in VASP isn't wholly independent. "}, "run_times": ["melt and quench of 2 cells with the learned potential PET-MAD, 64 runs (166 atoms): 3,417 to 6,874 s each on 4 vCPUs (AMD EPYC, Intel Xeon).", "r²SCAN relaxation in our DFT code, 124 runs (166 atoms): 164 to 922 s each on 16 vCPUs (AMD EPYC, Intel Xeon).", "HSE06 single point in our DFT code, 4 runs (166 atoms): 474 to 797 s each on 16 vCPUs (AMD EPYC, Intel Xeon)."]}